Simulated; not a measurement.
{"formula": "UNp4S10", "space_group": "I4/m", "property": "magnetic ground state among collinear orders", "method": {"name": "r²SCAN", "program": "dft", "known_error": "On compounds of Ce, Yb and the actinides in our tests, it told rightly whether a magnet has a net moment or is an antiferromagnet in 29 of 41, and gave moments to 30 of 43 that have no magnetic order."}, "notes": ["The moments are spins alone, and a site's is that within a sphere whose radius is about 0.4 of its atom's shortest bond.", "A label such as S1 counts that element's sites, in the structure's order.", "The values with spin–orbit coupling rest on a further run, with no atom moved and the spins started along c. All the others leave it out. A small change in an actinide's spin doesn't show that the coupling matters little.", "A partly filled 5f shell has several states in r²SCAN, and a calculation can end in one that is up to 0.1 eV per atom above the lowest, with another gap and another ranking of the magnetic orders.", "The moments on uranium and neptunium are the spins alone, without the orbital moment, which opposes the spin and is usually as large or larger. The real moments on uranium and neptunium, and their order, may be quite different, or they may vanish.", "This is the lowest state found from 11 collinear starts.", "r²SCAN puts the filled 5f levels of uranium and neptunium too high and the empty ones too low, so the real gap may be much wider than r²SCAN's."], "structure": {"cell": {"a": 10.283, "c": 6.486}, "sites": [["U", "2a", 0, 0, 0], ["Np", "8h", 0.1996, 0.4003, 0], ["S", "4d", 0, 0.5, 0.25], ["S", "16i", 0.0997, 0.2009, 0.2494]], "relaxed_in": "r²SCAN", "starting_structure": "a calculated one from the Alexandria database"}, "values": {"magnetic_order": "ferromagnetic", "kind_of_order_is_decided_in_this_method": null, "net_moment_μB_per_formula_unit": 14.0, "magnetisation_T": 0.48, "site_moments_μB": {"U": 1.83, "Np": 3.0, "S1": -0.07, "S2": -0.09}, "with_spin_orbit": {"sizes_of_spin_moments_μB": {"U": 1.68, "Np": 2.85}, "net_spin_moment_μB_per_formula_unit": 13.37}, "without_it_on_the_same_k_points": {"sizes_of_spin_moments_μB": {"U": 1.83, "Np": 3.0}, "net_spin_moment_μB_per_formula_unit": 14.0}, "list_of_orders": null}, "ground_state": {"method": "r²SCAN", "program": "dft", "energy_above_hull_meV_per_atom": 21}, "notes_on_the_results": {"notes": ["A run with spin–orbit coupling can settle in several states, so it was started both afresh and from the saved density of a run without the coupling. The start from the density gives the values with the coupling, since it ended 37 meV per uranium or Np atom below the fresh start, which had no gap, or one under 0.05 eV. These starts can't rule out a still lower state. Each run that read the density was on the DFT code, and its time includes a repeat of the run that saved it.", "The runs that ranked the magnetic orders may have filled the f orbitals differently, so their differences in energy aren't given. Another order may be as low or lower, so the one that is given isn't established."]}}